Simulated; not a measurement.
{"material": "amorphous Y₀.₈Ti₀.₂O₁.₆ on InAlAs₂", "family": "amorphous insulators on silicon, germanium and other cubic channels", "design": {"channel": "InAlAs2", "host": "Y", "guest": "Ti", "share": 0.2, "nitrogen": 0}, "what": "one periodic stack of amorphous Y₀.₈Ti₀.₂O₁.₆ and InAlAs₂(001), with two interfaces", "formula": "Al24In24Ti11Y44As40O100", "method": "A stack is periodic, with two abrupt interfaces on InAlAs₂(001), and has no native oxide, interlayer, hydrogen or fixed charge. Both of the channel's faces end in Al and In. The insulator has just enough extra anions to take the electrons of the faces' cut bonds. The channel is an unstrained, ordered cell of eight atoms, and not a random alloy. The insulator was melted and quenched between the faces by the learned potential PET-MAD, with every mass set to 25 u, under restraints that keep the channel whole, its back bonds free of anions, the anions apart and the film unpolarised. Then r²SCAN relaxed it for up to about eight steps at one k-point, with the channel's inner planes held, and lined up the two sides by the potentials at their atoms. The insulator's edges are medians over 6 cells of the glass alone, which PET-MAD quenched and r²SCAN relaxed. They are from PBE0 with 1/ε∞ of exact exchange, in one snapshot of PET-MAD's zero-point and 300 K vibrations. The channel's edges are HSE06's at r²SCAN's lattice, with the valence edge raised as spin–orbit coupling raises r²SCAN's. The code is our DFT code, but for the channel's lattice and spin–orbit shift and the glass's ε∞, which are VASP's.", "check_against_measurements": {"summary": "This method failed its check, against internal photoemission from one group on 12 channels and photoemission from seven groups on silicon. Between channels, a change in the insulator's conduction edge over the channel's valence edge was 0.68 eV off (root mean square), where 0.5 was allowed and predicting no change gives 0.70. A change of insulator was 0.69 eV off for electrons, against 0.64, and 0.87 for holes, against 0.92. Without silica, both were about twice as far off as predicting no change. Against internal photoemission, the conduction edges of insulators other than silica lay 0.5 eV too low on silicon, on average, and 0.5 eV too high on germanium. Barriers for holes were 0.7 eV too high on average, and Al₂O₃'s and HfO₂'s on silicon 0.9 to 2.3 eV too high. Nine of the alloy channels weren't compared, SiGe among them. The channel's gap, which the barrier for electrons subtracts, is unchecked, as are the density, the permittivity and the bonds.", "properties": {}}, "caveats": ["The potential feels no long-range field, and it sets where the ions near the interface end up, and so the interface's dipole. Melting eight pairs again in r²SCAN moved their mean barriers by up to 0.7 eV, and the standard errors leave that out.", "A stack has a gap if r²SCAN gives it over 0.3 eV at its one k-point. The others are averaged in, and the mean is unsound if they are the majority.", "By our own rule, a cell is partly crystallised if its cations' strongest Bragg peak is over half a perfect crystal's. Glassy ones have 0.15 to 0.4 of it, and some lie between.", "The hybrid's gaps of these glasses can miss those of real films by about 2 eV either way. Silica's is 9.9 eV against a measured 8.9 (Afanas'ev and Stesmans, 2000)."], "this_stack": {"electron_barrier_ev": 1.564, "hole_barrier_ev": 2.585, "r2scan_gap_at_one_k_point_ev": 1.638}, "mean_of_all_stacks": {"electron_barrier_ev": 1.624, "hole_barrier_ev": 2.523, "percent_with_a_gap": 100.0}, "partly_crystallised": false, "strongest_bragg_peak_of_the_cations": 0.323, "mean_atom_of_the_channel_faces": {"bonds_to_insulator_anions": 2.125, "bonds_to_insulator_cations": 0.125, "bonds_along_the_face": 0.0, "share_with_under_four_bonds": 0.0}, "largest_force_left_ev_angstrom": 0.051, "quench_ps": 13.8, "structure_from_learned_potential": {"lattice_angstrom": [[11.771, 0.0, 0.0], [0.0, 11.771, 0.0], [0.0, 0.0, 33.206]], "sites_fractional": [["Al", 0.0123, 0.0382, 0.4429], ["In", 0.2489, 0.2098, 0.4512], ["Al", 0.9978, 0.4484, 0.4571], ["In", 0.2879, 0.7744, 0.4383], ["Al", 0.5019, 0.9833, 0.4509], ["In", 0.7449, 0.3072, 0.4529], ["Al", 0.5544, 0.4991, 0.4589], ["In", 0.7447, 0.7217, 0.4305], ["As", 0.1283, 0.3629, 0.4064], ["As", 0.402, 0.1221, 0.4022], ["As", 0.1114, 0.8805, 0.4022], ["As", 0.4036, 0.6244, 0.4004], ["As", 0.6111, 0.3861, 0.3969], ["As", 0.8747, 0.1475, 0.4038], ["As", 0.6157, 0.8745, 0.3983], ["As", 0.9126, 0.6089, 0.4021], ["Al", 0.0016, 0.2522, 0.3572], ["In", 0.256, 0.0057, 0.3563], ["Al", 0.0036, 0.7503, 0.3554], ["In", 0.2549, 0.5046, 0.3581], ["Al", 0.5014, 0.2521, 0.3552], ["In", 0.7554, 0.0075, 0.3567], ["Al", 0.4994, 0.7508, 0.3536], ["In", 0.7566, 0.5028, 0.3547], ["As", 0.1142, 0.125, 0.3102], ["As", 0.3858, 0.375, 0.3102], ["As", 0.1142, 0.625, 0.3102], ["As", 0.3858, 0.875, 0.3102], ["As", 0.6142, 0.125, 0.3102], ["As", 0.8858, 0.375, 0.3102], ["As", 0.6142, 0.625, 0.3102], ["As", 0.8858, 0.875, 0.3102], ["Al", 0.0, 0.0, 0.2659], ["In", 0.25, 0.25, 0.2659], ["Al", 0.0, 0.5, 0.2659], ["In", 0.25, 0.75, 0.2659], ["Al", 0.5, 0.0, 0.2659], ["In", 0.75, 0.25, 0.2659], ["Al", 0.5, 0.5, 0.2659], ["In", 0.75, 0.75, 0.2659], ["As", 0.1142, 0.375, 0.2216], ["As", 0.3858, 0.125, 0.2216], ["As", 0.1142, 0.875, 0.2216], ["As", 0.3858, 0.625, 0.2216], ["As", 0.6142, 0.375, 0.2216], ["As", 0.8858, 0.125, 0.2216], ["As", 0.6142, 0.875, 0.2216], ["As", 0.8858, 0.625, 0.2216], ["Al", 0.0, 0.25, 0.1772], ["In", 0.25, 0.0, 0.1772], ["Al", 0.0, 0.75, 0.1772], ["In", 0.25, 0.5, 0.1772], ["Al", 0.5, 0.25, 0.1772], ["In", 0.75, 0.0, 0.1772], ["Al", 0.5, 0.75, 0.1772], ["In", 0.75, 0.5, 0.1772], ["As", 0.1142, 0.125, 0.1329], ["As", 0.3858, 0.375, 0.1329], ["As", 0.1142, 0.625, 0.1329], ["As", 0.3858, 0.875, 0.1329], ["As", 0.6142, 0.125, 0.1329], ["As", 0.8858, 0.375, 0.1329], ["As", 0.6142, 0.625, 0.1329], ["As", 0.8858, 0.875, 0.1329], ["Al", 0.9962, 0.0008, 0.0867], ["In", 0.2476, 0.2543, 0.0878], ["Al", 0.9905, 0.5103, 0.0906], ["In", 0.24, 0.7585, 0.0888], ["Al", 0.4989, 1.0, 0.0894], ["In", 0.747, 0.2513, 0.0877], ["Al", 0.496, 0.5002, 0.088], ["In", 0.7523, 0.7469, 0.0866], ["As", 0.1038, 0.389, 0.0472], ["As", 0.3916, 0.1287, 0.0442], ["As", 0.1055, 0.876, 0.0403], ["As", 0.3694, 0.6233, 0.0464], ["As", 0.6085, 0.3757, 0.042], ["As", 0.8764, 0.1203, 0.0414], ["As", 0.6043, 0.8705, 0.0439], ["As", 0.8985, 0.6352, 0.0411], ["Al", 0.9722, 0.2792, 0.0045], ["In", 0.2665, 0.9884, 0.0036], ["Al", 0.0288, 0.7715, 0.9757], ["In", 0.2027, 0.5428, 0.0006], ["Al", 0.5208, 0.2302, 0.9958], ["In", 0.718, 0.0105, 0.9989], ["Al", 0.4632, 0.7635, 0.0028], ["In", 0.7703, 0.4859, 0.0058], ["O", 0.0207, 0.5989, 0.801], ["Y", 0.27, 0.971, 0.7696], ["Y", 0.1558, 0.684, 0.7648], ["O", 0.5269, 0.1483, 0.6778], ["O", 0.1472, 0.849, 0.8074], ["O", 0.952, 0.3698, 0.7435], ["Y", 0.6758, 0.0891, 0.9045], ["Y", 0.6945, 0.9575, 0.7929], ["O", 0.7665, 0.6962, 0.882], ["O", 0.3026, 0.7991, 0.7413], ["O", 0.8854, 0.3776, 0.4764], ["O", 0.2593, 0.1204, 0.83], ["O", 0.6408, 0.6368, 0.6304], ["Y", 0.8489, 0.9984, 0.638], ["O", 0.3632, 0.8552, 0.9804], ["Y", 0.9772, 0.4142, 0.8054], ["Y", 0.9349, 0.1188, 0.8405], ["Y", 0.5312, 0.9479, 0.678], ["Y", 0.0388, 0.0733, 0.9352], ["O", 0.2053, 0.7213, 0.4924], ["O", 0.0962, 0.2384, 0.5668], ["O", 0.149, 0.6852, 0.9618], ["O", 0.7971, 0.5059, 0.8018], ["O", 0.004, 0.7162, 0.5501], ["Y", 0.5098, 0.7276, 0.5963], ["Y", 0.1205, 0.5397, 0.8952], ["O", 0.1739, 0.4144, 0.8479], ["Y", 0.5847, 0.6356, 0.911], ["Y", 0.5489, 0.2804, 0.6298], ["O", 0.4844, 0.4528, 0.6134], ["O", 0.1972, 0.4527, 0.9458], ["O", 0.0329, 0.8024, 0.7302], ["O", 0.8374, 0.8322, 0.7789], ["O", 0.8062, 0.1468, 0.5296], ["Y", 0.52, 0.4385, 0.5434], ["O", 0.9964, 0.7374, 0.8707], ["O", 0.8707, 0.3577, 0.9781], ["Ti", 0.176, 0.2511, 0.8477], ["O", 0.6934, 0.1561, 0.6057], ["Y", 0.3182, 0.7415, 0.9273], ["O", 0.6355, 0.8343, 0.5445], ["Y", 0.6054, 0.0029, 0.5804], ["Y", 0.3164, 0.1745, 0.6919], ["O", 0.4062, 0.1087, 0.753], ["O", 0.4883, 0.5041, 0.8853], ["Y", 0.2869, 0.2267, 0.5681], ["O", 0.8034, 0.7746, 0.4896], ["O", 0.9313, 0.6153, 0.6113], ["Y", 0.0412, 0.4346, 0.6889], ["O", 0.6235, 0.3922, 0.4898], ["O", 0.1174, 0.0973, 0.4738], ["O", 0.3782, 0.9114, 0.4656], ["Y", 0.7613, 0.4753, 0.7299], ["O", 0.6383, 0.6248, 0.4687], ["O", 0.424, 0.3386, 0.7252], ["Y", 0.5647, 0.2171, 0.735], ["Y", 0.2976, 0.4754, 0.614], ["O", 0.613, 0.5927, 0.7328], ["O", 0.4879, 0.9033, 0.6142], ["Y", 0.2692, 0.9815, 0.5143], ["Y", 0.6867, 0.3352, 0.8197], ["O", 0.3021, 0.2529, 0.8908], ["Y", 0.5142, 0.742, 0.7492], ["O", 0.3166, 0.1642, 0.5068], ["O", 0.6292, 0.1384, 0.7973], ["Ti", 0.4677, 0.8098, 0.8374], ["Ti", 0.1067, 0.8462, 0.8594], ["O", 0.3362, 0.2776, 0.6338], ["O", 0.4854, 0.3307, 0.8283], ["O", 0.2314, 0.8753, 0.892], ["O", 0.7326, 0.5343, 0.9417], ["O", 0.5528, 0.6203, 0.544], ["O", 0.8935, 0.8205, 0.632], ["O", 0.4482, 0.1092, 0.5863], ["O", 0.5963, 0.0208, 0.4881], ["O", 0.9946, 0.9009, 0.9522], ["Y", 0.8619, 0.6758, 0.8171], ["O", 0.6933, 0.3271, 0.7565], ["Y", 0.2876, 0.7229, 0.6765], ["O", 0.0142, 0.2469, 0.6681], ["O", 0.4756, 0.7504, 0.6842], ["O", 0.192, 0.3338, 0.7168], ["O", 0.9146, 0.6978, 0.9507], ["O", 0.4185, 0.6856, 0.81], ["Y", 0.3596, 0.5185, 0.8344], ["O", 0.8596, 0.919, 0.5631], ["O", 0.4295, 0.2963, 0.9622], ["O", 0.6198, 0.143, 0.9719], ["Ti", 0.3056, 0.4363, 0.7265], ["O", 0.7302, 0.9403, 0.9411], ["O", 0.888, 0.9868, 0.7033], ["O", 0.0725, 0.5044, 0.4973], ["O", 0.9356, 0.9685, 0.4807], ["O", 0.8935, 0.3639, 0.592], ["O", 0.8609, 0.2932, 0.8417], ["O", 0.6628, 0.4085, 0.67], ["Y", 0.0035, 0.0693, 0.542], ["O", 0.9338, 0.4912, 0.8924], ["Y", 0.7622, 0.9563, 0.5033], ["O", 0.0763, 0.1996, 0.884], ["O", 0.1895, 0.5748, 0.5662], ["Y", 0.3229, 0.0449, 0.8885], ["Y", 0.9927, 0.7052, 0.6698], ["Y", 0.0174, 0.5142, 0.5646], ["Ti", 0.0162, 0.2754, 0.6129], ["Y", 0.4506, 0.1476, 0.8159], ["O", 0.8681, 0.1383, 0.9137], ["O", 0.3454, 0.6658, 0.6152], ["Y", 0.7692, 0.5094, 0.6218], ["O", 0.7769, 0.9943, 0.8555], ["O", 0.3353, 0.8714, 0.564], ["O", 0.0708, 0.2411, 0.8043], ["O", 0.2229, 0.0528, 0.5809], ["O", 0.2817, 0.5204, 0.7722], ["Y", 0.5337, 0.5526, 0.6732], ["O", 0.4024, 0.9478, 0.8253], ["Y", 0.4873, 0.3177, 0.8974], ["O", 0.4262, 0.5018, 0.4849], ["O", 0.9517, 0.0474, 0.7784], ["O", 0.3389, 0.0003, 0.6608], ["O", 0.4956, 0.1137, 0.8832], ["Ti", 0.8801, 0.7574, 0.581], ["Y", 0.8463, 0.3199, 0.9109], ["O", 0.2636, 0.6315, 0.8762], ["O", 0.592, 0.9105, 0.7398], ["Y", 0.0349, 0.1885, 0.7368], ["O", 0.4762, 0.7834, 0.8909], ["O", 0.7777, 0.646, 0.5596], ["O", 0.6727, 0.2865, 0.8921], ["O", 0.1306, 0.6012, 0.7042], ["O", 0.6078, 0.8089, 0.8161], ["O", 0.3326, 0.4032, 0.5519], ["Ti", 0.8493, 0.6045, 0.916], ["O", 0.6796, 0.9564, 0.6395], ["O", 0.0693, 0.2216, 0.9718], ["Ti", 0.9383, 0.915, 0.7469], ["O", 0.1421, 0.7734, 0.639], ["Ti", 0.3509, 0.9924, 0.6054], ["O", 0.0173, 0.9691, 0.8724], ["Y", 0.2563, 0.537, 0.5058], ["Y", 0.1901, 0.7599, 0.5765], ["Y", 0.0196, 0.7936, 0.4911], ["O", 0.2352, 0.0738, 0.947], ["Ti", 0.6747, 0.6956, 0.5216], ["O", 0.8824, 0.5383, 0.6832], ["Ti", 0.7849, 0.2387, 0.5736], ["O", 0.3417, 0.5302, 0.6835], ["Y", 0.2439, 0.2734, 0.9524], ["O", 0.9203, 0.1427, 0.5997], ["O", 0.1045, 0.9103, 0.532], ["Y", 0.8611, 0.8721, 0.9027], ["O", 0.1784, 0.0823, 0.7288], ["O", 0.6734, 0.356, 0.5773], ["O", 0.0978, 0.4192, 0.6217], ["O", 0.4859, 0.6739, 0.962]]}, "structure_after_r2scan": {"lattice_angstrom": [[11.771, 0.0, 0.0], [0.0, 11.771, 0.0], [0.0, 0.0, 33.206]], "sites_fractional": [["Al", 0.0103, 0.0311, 0.4411], ["In", 0.243, 0.2085, 0.4492], ["Al", 0.9943, 0.4529, 0.4535], ["In", 0.2856, 0.7711, 0.4382], ["Al", 0.5026, 0.9792, 0.4533], ["In", 0.7442, 0.3019, 0.4526], ["Al", 0.5531, 0.494, 0.4584], ["In", 0.7429, 0.7186, 0.4324], ["As", 0.1269, 0.3617, 0.4046], ["As", 0.4039, 0.1219, 0.4032], ["As", 0.1132, 0.878, 0.4007], ["As", 0.4041, 0.6234, 0.4005], ["As", 0.6114, 0.3823, 0.3965], ["As", 0.875, 0.1471, 0.4033], ["As", 0.6171, 0.8738, 0.4], ["As", 0.9113, 0.6114, 0.4017], ["Al", 0.0009, 0.2513, 0.3565], ["In", 0.258, 0.0061, 0.3567], ["Al", 0.0036, 0.7508, 0.355], ["In", 0.2557, 0.5044, 0.3581], ["Al", 0.5005, 0.2509, 0.3551], ["In", 0.7554, 0.007, 0.3571], ["Al", 0.4994, 0.7511, 0.3542], ["In", 0.7556, 0.5018, 0.355], ["As", 0.1142, 0.125, 0.3102], ["As", 0.3858, 0.375, 0.3102], ["As", 0.1142, 0.625, 0.3102], ["As", 0.3858, 0.875, 0.3102], ["As", 0.6142, 0.125, 0.3102], ["As", 0.8858, 0.375, 0.3102], ["As", 0.6142, 0.625, 0.3102], ["As", 0.8858, 0.875, 0.3102], ["Al", 0.0, 0.0, 0.2659], ["In", 0.25, 0.25, 0.2659], ["Al", 0.0, 0.5, 0.2659], ["In", 0.25, 0.75, 0.2659], ["Al", 0.5, 0.0, 0.2659], ["In", 0.75, 0.25, 0.2659], ["Al", 0.5, 0.5, 0.2659], ["In", 0.75, 0.75, 0.2659], ["As", 0.1142, 0.375, 0.2216], ["As", 0.3858, 0.125, 0.2216], ["As", 0.1142, 0.875, 0.2216], ["As", 0.3858, 0.625, 0.2216], ["As", 0.6142, 0.375, 0.2216], ["As", 0.8858, 0.125, 0.2216], ["As", 0.6142, 0.875, 0.2216], ["As", 0.8858, 0.625, 0.2216], ["Al", 0.0, 0.25, 0.1772], ["In", 0.25, 0.0, 0.1772], ["Al", 0.0, 0.75, 0.1772], ["In", 0.25, 0.5, 0.1772], ["Al", 0.5, 0.25, 0.1772], ["In", 0.75, 0.0, 0.1772], ["Al", 0.5, 0.75, 0.1772], ["In", 0.75, 0.5, 0.1772], ["As", 0.1142, 0.125, 0.1329], ["As", 0.3858, 0.375, 0.1329], ["As", 0.1142, 0.625, 0.1329], ["As", 0.3858, 0.875, 0.1329], ["As", 0.6142, 0.125, 0.1329], ["As", 0.8858, 0.375, 0.1329], ["As", 0.6142, 0.625, 0.1329], ["As", 0.8858, 0.875, 0.1329], ["Al", 0.9978, 0.999, 0.086], ["In", 0.249, 0.2527, 0.0878], ["Al", 0.9918, 0.5093, 0.0893], ["In", 0.2418, 0.7565, 0.0883], ["Al", 0.4999, 0.9985, 0.0884], ["In", 0.748, 0.2501, 0.0873], ["Al", 0.4981, 0.4983, 0.0874], ["In", 0.7537, 0.7455, 0.0863], ["As", 0.105, 0.385, 0.0461], ["As", 0.3925, 0.1282, 0.0428], ["As", 0.1055, 0.8716, 0.0386], ["As", 0.3729, 0.6221, 0.0453], ["As", 0.6101, 0.3729, 0.0403], ["As", 0.8773, 0.1189, 0.0405], ["As", 0.6052, 0.8674, 0.0425], ["As", 0.8987, 0.6349, 0.0389], ["Al", 0.9743, 0.2754, 0.0025], ["In", 0.2679, 0.9845, 0.0023], ["Al", 0.03, 0.7628, 0.9734], ["In", 0.208, 0.5381, 0.0003], ["Al", 0.5248, 0.2256, 0.9938], ["In", 0.7215, 0.0056, 0.9968], ["Al", 0.4645, 0.7608, 0.0004], ["In", 0.7728, 0.4818, 0.0033], ["O", 0.0165, 0.5978, 0.7952], ["Y", 0.2692, 0.9676, 0.7655], ["Y", 0.1537, 0.6841, 0.7614], ["O", 0.5239, 0.1411, 0.6748], ["O", 0.148, 0.8484, 0.8041], ["O", 0.9532, 0.371, 0.7433], ["Y", 0.6746, 0.0827, 0.9024], ["Y", 0.6899, 0.9508, 0.7891], ["O", 0.7659, 0.6913, 0.8793], ["O", 0.3026, 0.7969, 0.7367], ["O", 0.8808, 0.3847, 0.4728], ["O", 0.2596, 0.1192, 0.8281], ["O", 0.6434, 0.6197, 0.6337], ["Y", 0.8277, 0.9859, 0.6324], ["O", 0.3654, 0.8535, 0.9779], ["Y", 0.9776, 0.4134, 0.806], ["Y", 0.9332, 0.1131, 0.8375], ["Y", 0.5205, 0.9439, 0.6745], ["Y", 0.0387, 0.0658, 0.933], ["O", 0.2038, 0.7136, 0.4913], ["O", 0.0857, 0.2406, 0.565], ["O", 0.1526, 0.6785, 0.9597], ["O", 0.7958, 0.5018, 0.8005], ["O", 0.0014, 0.7062, 0.5477], ["Y", 0.5174, 0.7207, 0.6024], ["Y", 0.1199, 0.5347, 0.8979], ["O", 0.1696, 0.4125, 0.8477], ["Y", 0.5833, 0.6308, 0.9082], ["Y", 0.5456, 0.2707, 0.6269], ["O", 0.4817, 0.4441, 0.6131], ["O", 0.2025, 0.4452, 0.9459], ["O", 0.0326, 0.8052, 0.7264], ["O", 0.8348, 0.8295, 0.7752], ["O", 0.8117, 0.1441, 0.5269], ["Y", 0.5181, 0.4317, 0.543], ["O", 0.9939, 0.737, 0.8653], ["O", 0.8744, 0.3548, 0.9753], ["Ti", 0.1747, 0.2479, 0.8467], ["O", 0.6859, 0.1328, 0.6005], ["Y", 0.3183, 0.7401, 0.9251], ["O", 0.6363, 0.8237, 0.5462], ["Y", 0.578, 0.9931, 0.5738], ["Y", 0.3119, 0.1724, 0.6898], ["O", 0.4035, 0.11, 0.7494], ["O", 0.4862, 0.5001, 0.8817], ["Y", 0.2757, 0.2253, 0.5665], ["O", 0.8027, 0.7673, 0.4911], ["O", 0.932, 0.6086, 0.6097], ["Y", 0.0405, 0.4332, 0.6878], ["O", 0.6223, 0.3874, 0.4892], ["O", 0.1165, 0.0908, 0.4711], ["O", 0.3759, 0.9084, 0.4645], ["Y", 0.7639, 0.471, 0.7304], ["O", 0.6347, 0.6205, 0.4694], ["O", 0.4292, 0.3436, 0.7202], ["Y", 0.5652, 0.2157, 0.7315], ["Y", 0.2942, 0.4716, 0.6124], ["O", 0.6104, 0.5839, 0.7317], ["O", 0.464, 0.8971, 0.6118], ["Y", 0.261, 0.9825, 0.5104], ["Y", 0.6853, 0.3296, 0.8178], ["O", 0.2996, 0.2487, 0.8899], ["Y", 0.5103, 0.7358, 0.7452], ["O", 0.3089, 0.1654, 0.5053], ["O", 0.6272, 0.1315, 0.7929], ["Ti", 0.4645, 0.8049, 0.8335], ["Ti", 0.1061, 0.8437, 0.856], ["O", 0.3286, 0.2732, 0.6316], ["O", 0.4868, 0.3221, 0.8255], ["O", 0.2309, 0.8715, 0.8888], ["O", 0.7315, 0.5266, 0.9385], ["O", 0.5504, 0.6138, 0.547], ["O", 0.8813, 0.8098, 0.6299], ["O", 0.4279, 0.1036, 0.5832], ["O", 0.5883, 0.0095, 0.4947], ["O", 0.9937, 0.8906, 0.949], ["Y", 0.8611, 0.6745, 0.814], ["O", 0.6957, 0.321, 0.7547], ["Y", 0.2841, 0.7189, 0.6723], ["O", 0.0083, 0.2473, 0.6682], ["O", 0.4744, 0.7411, 0.6789], ["O", 0.193, 0.331, 0.7147], ["O", 0.9251, 0.6812, 0.9459], ["O", 0.4103, 0.6832, 0.8061], ["Y", 0.3519, 0.5183, 0.8329], ["O", 0.8661, 0.9145, 0.562], ["O", 0.4337, 0.2888, 0.9595], ["O", 0.623, 0.1374, 0.9697], ["Ti", 0.3051, 0.4341, 0.7243], ["O", 0.7314, 0.9343, 0.9388], ["O", 0.8678, 0.9722, 0.6988], ["O", 0.0716, 0.5002, 0.4945], ["O", 0.9308, 0.9587, 0.4771], ["O", 0.8862, 0.3574, 0.5908], ["O", 0.859, 0.2866, 0.8395], ["O", 0.6613, 0.391, 0.6691], ["Y", 0.0067, 0.0617, 0.5444], ["O", 0.9336, 0.4842, 0.8877], ["Y", 0.7651, 0.9494, 0.5051], ["O", 0.0743, 0.1911, 0.8815], ["O", 0.1849, 0.5656, 0.5642], ["Y", 0.3207, 0.0424, 0.8862], ["Y", 0.9901, 0.7041, 0.6671], ["Y", 0.0138, 0.5061, 0.5617], ["Ti", 0.0089, 0.2733, 0.6126], ["Y", 0.4509, 0.1408, 0.8128], ["O", 0.8672, 0.1309, 0.9108], ["O", 0.3432, 0.6623, 0.611], ["Y", 0.7717, 0.4987, 0.6229], ["O", 0.7744, 0.9874, 0.8522], ["O", 0.322, 0.8774, 0.5598], ["O", 0.0702, 0.2393, 0.8029], ["O", 0.2002, 0.0517, 0.5785], ["O", 0.2786, 0.5173, 0.7698], ["Y", 0.5317, 0.5303, 0.6739], ["O", 0.4026, 0.944, 0.8208], ["Y", 0.4855, 0.3124, 0.8945], ["O", 0.4257, 0.4963, 0.4845], ["O", 0.9457, 0.0482, 0.7734], ["O", 0.3269, 0.9998, 0.6592], ["O", 0.4941, 0.1083, 0.8804], ["Ti", 0.8777, 0.7447, 0.5795], ["Y", 0.8453, 0.3123, 0.9086], ["O", 0.258, 0.6275, 0.8751], ["O", 0.5836, 0.9046, 0.7362], ["Y", 0.0346, 0.191, 0.7362], ["O", 0.4746, 0.7763, 0.8869], ["O", 0.7763, 0.6319, 0.5593], ["O", 0.6713, 0.2798, 0.8898], ["O", 0.1282, 0.6024, 0.7011], ["O", 0.6039, 0.8007, 0.8117], ["O", 0.3306, 0.3986, 0.5509], ["Ti", 0.8479, 0.5954, 0.9123], ["O", 0.6604, 0.9307, 0.6325], ["O", 0.069, 0.2156, 0.9693], ["Ti", 0.932, 0.9139, 0.7423], ["O", 0.1384, 0.7687, 0.6345], ["Ti", 0.3305, 0.9896, 0.6034], ["O", 0.0162, 0.9655, 0.8696], ["Y", 0.2549, 0.5305, 0.5044], ["Y", 0.1889, 0.7529, 0.5718], ["Y", 0.0145, 0.7858, 0.4892], ["O", 0.2346, 0.0676, 0.945], ["Ti", 0.6698, 0.6856, 0.523], ["O", 0.8802, 0.5324, 0.6816], ["Ti", 0.7819, 0.2251, 0.5722], ["O", 0.3365, 0.5279, 0.6809], ["Y", 0.2471, 0.2654, 0.9526], ["O", 0.9137, 0.1373, 0.6], ["O", 0.1004, 0.9025, 0.5283], ["Y", 0.8602, 0.8663, 0.8992], ["O", 0.1754, 0.0814, 0.7267], ["O", 0.6662, 0.3388, 0.5762], ["O", 0.0926, 0.4145, 0.6208], ["O", 0.4853, 0.6719, 0.959]]}, "definitions": "The barrier for holes is the channel's valence edge less the insulator's, and that for electrons is the insulator's conduction edge less the channel's. By our own rule, the glass's valence edge passes over one filled level for every 20 anions, which in oxides usually puts it 0.2 to 0.7 eV under the highest, and with nitrogen can put it further. Its conduction edge passes over up to as many empty levels that are spread over fewer than ten atoms.", "run_times": ["r²SCAN and HSE06 on the channel's crystal in our DFT code (8 atoms): 322 s on 16 vCPUs (Intel Xeon).", "melt, quench and vibrations of the glass with PET-MAD, 6 runs (104 atoms): 2,164 to 2,673 s each on 4 vCPUs (AMD EPYC).", "r²SCAN relaxation of the glass in our DFT code, 6 runs (104 atoms): 203 to 1,506 s each on 16 vCPUs (AMD EPYC, Intel Xeon).", "levels of the glass in our DFT code, once with HSE06 and twice with dielectric-dependent PBE0, 6 runs (104 atoms): 273 to 730 s each on 16 vCPUs (AMD EPYC, Intel Xeon).", "melt and quench of the insulator on the channel with PET-MAD, 10 runs (243 atoms): 545 to 1,285 s each on 16 vCPUs (AMD EPYC, Intel Xeon).", "r²SCAN relaxation of the stack in our DFT code, 10 runs (243 atoms): 254 to 771 s each on 16 vCPUs (AMD EPYC, Intel Xeon)."]}